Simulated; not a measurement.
{"formula": "AgInSe2", "space_group": "I-42d", "property": "relaxed structure and ground state", "method": {"name": "optB88-vdW", "program": "VASP 6.6.1", "in_general": "The crystal is relaxed with density functional theory in VASP, a plane-wave PAW code, using optB88-vdW, a nonlocal van der Waals functional, with spin. DFT starts from a learned potential's guess (PET-MAD or PET-OMat) where that lies near the starting structure, and from the starting structure too where the guess goes far. A few collinear magnetic orders are tried wherever a moment survives, and the relaxation keeps the starting symmetry unless such an order lowers it. All this is at 0 K, for perfectly ordered crystals, without zero-point energy, spin–orbit coupling or a Hubbard U. VASP gives the energies, forces and stresses, and our own optimiser moves the atoms and the cell, with the stress corrected for the finite cutoff."}, "values": {"volume_Å3_per_atom": 28.71, "density_g_per_cm3": 5.5, "formation_energy_eV_per_atom": -0.382, "band_gap_eV": 0.0, "magnetic_order": "none"}, "structure": {"cell": {"a": 6.191, "c": 11.985}, "sites": [["Ag", "4a", 0, 0, 0], ["In", "4b", 0, 0, 0.5], ["Se", "8d", 0.2529, 0.25, 0.125]], "relaxed_in": "optB88-vdW", "starting_structure": "a measured one from the Crystallography Open Database", "before_relaxation": {"space_group": "I-42d", "cell": {"a": 6.104, "c": 11.712}, "sites": [["Ag", "4a", 0, 0, 0], ["In", "4b", 0, 0, 0.5], ["Se", "8d", 0.2585, 0.25, 0.125]]}}, "measured": ["Measured at an unlisted temperature: a = 6.104 Å and c = 11.712 Å (Japanese Journal of Applied Physics 19, 85, 1980; COD 1509409). The relaxed volume is 5.3% larger. In the measured cell, the relaxed fractional coordinates put every atom within 0.04 Å of its measured place."], "notes_on_the_results": {"notes": ["Relaxed AgInSe₂: space group I-42d, 8 atoms in the primitive cell, 28.71 Å³ per atom, 5.50 g/cm³", "Neighbours: Ag has 4 Se at 2.66 Å [AgSe₄ tetrahedron]. In has 4 Se at 2.64 Å [InSe₄ tetrahedron]. Se has 2 In at 2.64 Å and 2 Ag at 2.66 Å.", "Formation energy: −0.382 eV per atom, from fcc Ag (space group Fm-3m), tetragonal In (space group I4/mmm) and trigonal Se (space group P3_121).", "Magnetism: no moments survive from a start with parallel spins.", "Band gap (optB88-vdW): none, or under 0.05 eV, as the valence and conduction bands touch or nearly do. They are at most 0.01 eV apart, and the search goes no further. The density of states at the Fermi level, averaged over about 0.1 eV, is under 0.02 per eV per atom."]}, "run_times": {"this_calculation": ["VASP, optB88-vdW single point, 3 runs (8 atoms): from 38 s (3×3×3 k-mesh, spin-polarised, light settings) to 2.2 min (5×5×5 k-mesh) on 16 vCPUs, summing to 4.2 min.", "The learned potential PET-OMat, finite-difference Hessian to precondition DFT's relaxation (8 atoms): 10 s on 4 vCPUs (AMD EPYC).", "VASP, optB88-vdW relaxation (8 atoms, 75 k-points, 3 steps): 2.4 min on 16 vCPUs (Intel Xeon).", "VASP, optB88-vdW single point with band energies (8 atoms, 5×5×5 k-mesh, bands at 292 k-points): 7.5 min on 16 vCPUs (AMD EPYC).", "Together these used 3.8 vCPU-hours."]}}